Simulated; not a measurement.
{"material": "amorphous SiO₂/largely crystalline HfO₂ with an oxide layer of 75% Nb and 25% Dy", "family": "dipole layers between amorphous silica and largely crystalline hafnia", "design": {"dopant": "Dy", "codopant": "Nb", "share": 75}, "added_cations_1e14_per_cm2": {"Dy": 1.81, "Nb": 5.44}, "method": "Learned potentials made this structure. NEP89 quenched the two films, and PET-MAD relaxed them, and then, with every mass set to 25 u, melted the middle of the stack at 5000 K, held it at 3200 K for 4.5 ps, cooled it to 1400 K in 9 ps and then to 100 K, and relaxed it. r²SCAN in our DFT code at 500 eV (PAW, Γ point, dipole correction) then relaxed it for up to 12 steps, towards 0.12 eV/Å. Atoms tagged 0 stayed where the potentials put them, and those tagged 2 moved as one body. The undoped stacks' and crystalline oxides' values were calculated beforehand in our DFT code, with the same PAW files. A threshold shift is the vacuum step of a blank, which is the same stack with a layer of HfO₂, less this stack's. The learned potential is poor for open 4f shells, so it melted Y in place of Dy, and only the DFT relaxation tells the two apart. There Dy is trivalent, with its 4f electrons held in the core, so their levels are left out of the gap.", "check_against_measurements": "This method missed its check: for six elements, differences between mean shifts were 0.32 V off, where 0.25 was allowed and predicting no change gives 0.44. That supports a large change's direction, and not its size. The other quantities are unchecked. Measured with Dy alone, in other stacks: about −0.25 V from a 1 nm cap, of which an unknown share reached the interface (Van Elshocht et al., Journal of Vacuum Science and Technology B 27, 209, 2009). No measured shift was compared for Nb.", "limits": "There is no silicon channel, gate metal or fixed charge, and the layer was put at the interface by hand. The potentials have no explicit long-range electrostatics. PET-MAD's energies favour large dipoles more than r²SCAN's do, so it probably exaggerates differences between layers. The slab's free faces can set its gap. The melt's height is fixed by an assumed volume for each oxide, which the added thickness mostly repeats.", "note": "This is one small glass. Its step scatters from glass to glass by 0.6 to 1.2 V, depending on the layer, so only the mean of many is a prediction. A state's shares are as our DFT code divides it among the atoms, and another division would give other shares.", "caution": "Some of these results are doubtful; see the notes after them.", "zero_of_the_shifts": "The blank only adds HfO₂ to HfO₂, which should shift nothing, yet its vacuum step lies 0.26 ± 0.05 V from that of the stack with no layer, for an unknown cause. So the zero of these shifts is unsure by about that much, and those from the blank were mostly more negative than the measured ones. This layer's mean shift is negative from the blank and positive from the stack with no layer, so the calculation doesn't show which way it moves a threshold.", "threshold_shift_of_all_cells_V": {"mean": -0.151, "standard_error": 0.07, "cells": 128, "mean_from_the_stack_with_no_layer": 0.113}, "r2SCAN": {"vacuum_step_hafnia_less_silica_eV": -1.094, "slab_gap_eV": 3.249, "highest_filled_state_shares": {"Si": 0.0, "O": 0.94, "Hf": 0.05, "Nb": 0.01, "Dy": 0.0}, "lowest_empty_state_shares": {"Si": 0.0, "O": 0.32, "Hf": 0.05, "Nb": 0.62, "Dy": 0.0}, "threshold_shift_V": -0.928, "largest_force_left_eV_per_angstrom": 0.041, "dopants": {"Dy": {"effective_coordination_number": 4.81, "oxygen_bond_angstrom": 2.215, "share_of_its_oxygens_on_Si": 0.36, "share_of_its_oxygens_on_Hf": 0.45}, "Nb": {"effective_coordination_number": 4.55, "oxygen_bond_angstrom": 1.918, "share_of_its_oxygens_on_Si": 0.33, "share_of_its_oxygens_on_Hf": 0.59}}, "Si_O_Si_bridges": 41, "oxygens_on_one_Si": 14, "O_O_bonds": 0}, "structure_from_the_learned_potentials": {"cell_angstrom": [10.5, 10.5, 30.0], "elements": "Si O Si O Si O Si Si O O O Si O Si O O O Si O O O O Si O Si O O O O Si O O O O O O Si Si Si Si Si O O O O O Si O O O O O O O O O Si O O O Si Si O O O Si O Si O O Si Si O O Hf Hf O O Hf O Hf O O O O Hf Hf O Hf O Hf O O Hf O O O O O Hf O Hf O O O O Hf O O O O Hf O O Hf O O Hf Hf O O Hf O Hf Hf O Hf O O O Hf O O O Hf O O O O O O Hf Hf O Nb O O O O O O O O O O Nb Nb Nb Dy O O O Nb O O Dy O Nb O O", "tags": "01010000111111011111110110011001001011101000011110000010000101001101001012122112212112211222111221112121111122121111221112221212122122122212122211111111111111111111111111", "positions_angstrom": [[3.743, 9.258, 7.468], [0.522, 9.3, 15.55], [0.996, 9.025, 6.626], [3.535, 2.248, 10.968], [5.669, 6.847, 7.634], [3.729, 0.395, 7.681], [1.188, 6.043, 6.307], [9.689, 3.949, 6.075], [7.188, 9.766, 12.509], [9.784, 8.943, 12.414], [8.118, 4.581, 11.007], [8.599, 0.236, 9.015], [1.178, 8.06, 10.72], [9.688, 4.8, 11.486], [6.398, 7.084, 9.059], [6.386, 7.396, 14.114], [1.273, 7.769, 13.443], [5.485, 6.318, 13.237], [0.105, 4.568, 10.146], [8.835, 0.077, 10.605], [4.978, 7.406, 12.115], [5.23, 4.566, 10.436], [3.985, 4.706, 6.428], [6.211, 2.62, 11.25], [3.018, 0.775, 11.458], [5.349, 4.508, 5.502], [6.988, 3.467, 7.336], [10.054, 3.736, 12.593], [2.529, 0.97, 12.997], [10.188, 5.199, 8.741], [9.614, 4.097, 7.703], [1.053, 1.441, 15.914], [8.946, 6.193, 9.026], [3.477, 3.138, 6.667], [10.052, 6.331, 11.965], [4.702, 2.614, 8.748], [0.974, 7.82, 15.057], [6.644, 7.596, 15.706], [4.853, 2.947, 10.312], [4.295, 1.884, 7.364], [6.585, 4.244, 11.364], [2.595, 9.152, 6.318], [4.532, 5.652, 7.678], [8.241, 4.316, 5.37], [0.747, 9.041, 8.237], [4.376, 10.297, 11.421], [0.346, 7.734, 12.11], [8.336, 9.095, 8.541], [7.659, 6.513, 16.304], [8.18, 1.117, 6.332], [0.695, 7.567, 5.96], [9.844, 1.242, 8.341], [0.072, 10.287, 6.138], [0.232, 5.026, 5.489], [2.027, 10.498, 10.379], [2.716, 5.594, 5.903], [6.854, 4.629, 6.185], [5.634, 1.477, 6.551], [7.288, 1.22, 8.743], [6.363, 5.076, 12.744], [9.772, 1.103, 6.69], [8.464, 9.345, 11.598], [5.046, 8.304, 7.131], [3.22, 8.6, 8.861], [8.015, 7.991, 10.814], [7.987, 7.565, 9.25], [6.85, 6.189, 6.694], [1.782, 9.063, 9.569], [0.929, 5.877, 7.918], [10.278, 2.436, 5.891], [0.377, 0.054, 16.578], [7.044, 1.832, 7.246], [4.31, 8.18, 21.024], [3.053, 2.972, 22.617], [5.032, 2.715, 17.035], [1.804, 6.464, 24.204], [5.907, 4.718, 24.628], [1.965, 5.76, 20.551], [1.605, 10.142, 19.924], [0.658, 4.715, 24.63], [1.805, 2.966, 24.204], [1.63, 1.518, 20.689], [8.302, 2.966, 22.618], [4.512, 1.385, 20.949], [8.907, 2.586, 15.194], [9.716, 8.214, 23.099], [7.054, 2.967, 24.204], [1.198, 8.398, 20.627], [10.347, 2.843, 20.227], [0.66, 8.215, 24.624], [4.467, 8.218, 23.099], [5.582, 9.968, 22.814], [1.562, 3.646, 19.405], [3.158, 2.854, 20.412], [7.975, 4.28, 17.185], [0.66, 1.217, 24.627], [8.301, 6.469, 22.617], [5.185, 4.662, 16.504], [0.165, 6.594, 18.34], [3.418, 0.937, 14.928], [3.101, 4.72, 24.576], [7.378, 6.656, 20.651], [0.33, 6.463, 22.814], [4.307, 5.776, 14.137], [9.191, 7.953, 20.915], [3.207, 7.124, 18.715], [5.2, 9.997, 20.27], [6.736, 8.638, 20.638], [0.332, 2.967, 22.813], [3.051, 9.966, 22.616], [3.551, 2.361, 18.396], [9.717, 4.714, 23.101], [9.951, 4.775, 20.966], [8.058, 6.19, 18.822], [1.751, 3.067, 17.443], [3.204, 2.861, 15.823], [8.352, 1.22, 24.575], [1.803, 9.965, 24.201], [8.378, 9.922, 20.527], [0.85, 10.177, 18.091], [6.886, 0.78, 20.388], [9.717, 1.217, 23.1], [5.909, 1.216, 24.629], [7.053, 6.467, 24.203], [6.82, 3.01, 20.496], [3.102, 8.217, 24.574], [0.263, 6.643, 20.265], [3.101, 1.218, 24.569], [5.616, 6.324, 19.367], [8.348, 4.718, 24.572], [4.467, 4.718, 23.1], [5.948, 3.731, 18.761], [8.352, 8.217, 24.576], [8.301, 9.968, 22.618], [9.519, 5.837, 16.997], [5.581, 2.967, 22.815], [3.052, 6.467, 22.617], [5.91, 8.219, 24.626], [0.005, 4.068, 16.535], [0.328, 9.966, 22.814], [4.203, 4.584, 20.914], [4.469, 1.217, 23.098], [7.055, 9.967, 24.205], [5.58, 6.469, 22.812], [5.366, 9.223, 12.575], [10.293, 6.806, 15.461], [7.12, 9.139, 15.827], [2.414, 7.311, 15.748], [7.103, 1.73, 17.365], [1.775, 4.793, 14.507], [8.412, 9.509, 18.556], [5.404, 7.263, 16.71], [5.742, 9.87, 18.221], [2.936, 10.189, 16.24], [5.223, 1.328, 15.65], [7.373, 10.306, 17.288], [6.382, 5.502, 17.837], [3.05, 5.44, 15.558], [0.356, 3.104, 14.375], [4.57, 9.747, 14.062], [2.524, 4.902, 17.254], [10.436, 2.238, 18.218], [8.901, 2.619, 16.993], [3.419, 9.933, 19.274], [9.25, 0.455, 16.636], [3.815, 8.704, 17.383], [6.938, 4.805, 21.174], [3.633, 6.481, 20.333], [9.675, 0.967, 20.942], [8.465, 2.972, 19.529]]}, "structure_after_r2SCAN": {"cell_angstrom": [10.5, 10.5, 30.0], "elements": "Si O Si O Si O Si Si O O O Si O Si O O O Si O O O O Si O Si O O O O Si O O O O O O Si Si Si Si Si O O O O O Si O O O O O O O O O Si O O O Si Si O O O Si O Si O O Si Si O O Hf Hf O O Hf O Hf O O O O Hf Hf O Hf O Hf O O Hf O O O O O Hf O Hf O O O O Hf O O O O Hf O O Hf O O Hf Hf O O Hf O Hf Hf O Hf O O O Hf O O O Hf O O O O O O Hf Hf O Nb O O O O O O O O O O Nb Nb Nb Dy O O O Nb O O Dy O Nb O O", "tags": "01010000111111011111110110011001001011101000011110000010000101001101001012122112212112211222111221112121111122121111221112221212122122122212122211111111111111111111111111", "positions_angstrom": [[3.743, 9.258, 7.468], [0.422, 8.793, 15.55], [0.996, 9.025, 6.626], [3.637, 2.038, 10.991], [5.669, 6.847, 7.634], [3.729, 0.395, 7.681], [1.188, 6.043, 6.307], [9.689, 3.949, 6.075], [7.206, 9.653, 12.542], [9.84, 8.864, 12.375], [8.216, 4.368, 10.952], [8.6, 0.231, 9.028], [1.174, 7.946, 10.669], [9.762, 4.678, 11.468], [6.398, 7.084, 9.059], [6.49, 7.057, 14.021], [1.308, 7.537, 13.37], [5.588, 6.002, 13.142], [0.167, 4.538, 10.109], [8.831, 0.049, 10.618], [5.159, 7.083, 11.974], [5.319, 4.392, 10.508], [3.985, 4.706, 6.428], [6.305, 2.386, 11.181], [3.092, 0.568, 11.457], [5.349, 4.508, 5.502], [6.988, 3.467, 7.336], [10.206, 3.624, 12.55], [2.561, 0.739, 12.986], [10.188, 5.199, 8.741], [9.614, 4.097, 7.703], [1.06, 0.958, 15.855], [8.946, 6.193, 9.026], [3.477, 3.138, 6.667], [10.0, 6.238, 11.92], [4.702, 2.614, 8.748], [0.996, 7.39, 14.978], [6.683, 7.172, 15.626], [4.918, 2.791, 10.329], [4.295, 1.884, 7.364], [6.708, 3.992, 11.356], [2.595, 9.152, 6.318], [4.532, 5.652, 7.678], [8.241, 4.316, 5.37], [0.747, 9.041, 8.237], [4.406, 10.038, 11.379], [0.35, 7.606, 12.065], [8.335, 9.095, 8.538], [7.712, 6.102, 16.227], [8.18, 1.117, 6.332], [0.695, 7.567, 5.96], [9.844, 1.242, 8.341], [0.072, 10.287, 6.138], [0.232, 5.026, 5.489], [2.021, 10.403, 10.396], [2.716, 5.594, 5.903], [6.854, 4.629, 6.185], [5.634, 1.477, 6.551], [7.288, 1.22, 8.743], [6.514, 4.742, 12.775], [9.772, 1.103, 6.69], [8.493, 9.298, 11.613], [5.046, 8.304, 7.131], [3.22, 8.6, 8.861], [8.012, 7.972, 10.805], [7.989, 7.561, 9.242], [6.85, 6.189, 6.694], [1.772, 8.995, 9.564], [0.929, 5.877, 7.918], [10.278, 2.436, 5.891], [0.362, -0.412, 16.524], [7.044, 1.832, 7.246], [4.306, 7.664, 20.895], [3.049, 2.458, 22.484], [5.077, 2.213, 16.954], [1.8, 5.95, 24.07], [5.903, 4.204, 24.494], [1.978, 5.243, 20.401], [1.588, 9.64, 19.874], [0.654, 4.201, 24.497], [1.801, 2.452, 24.07], [1.634, 1.03, 20.582], [8.298, 2.452, 22.484], [4.52, 0.89, 20.833], [9.072, 2.096, 14.883], [9.712, 7.7, 22.966], [7.05, 2.452, 24.071], [1.209, 7.854, 20.491], [10.336, 2.334, 20.078], [0.656, 7.701, 24.491], [4.463, 7.704, 22.966], [5.577, 9.454, 22.681], [1.573, 3.138, 19.265], [3.152, 2.355, 20.287], [8.065, 3.791, 16.98], [0.656, 0.703, 24.493], [8.297, 5.955, 22.484], [5.262, 4.158, 16.33], [0.2, 6.032, 18.179], [3.455, 0.391, 14.916], [3.096, 4.206, 24.442], [7.382, 6.155, 20.52], [0.326, 5.949, 22.681], [4.362, 5.499, 13.993], [9.194, 7.434, 20.764], [3.233, 6.618, 18.575], [5.196, 9.494, 20.177], [6.737, 8.132, 20.522], [0.328, 2.453, 22.68], [3.047, 9.452, 22.483], [3.602, 1.88, 18.303], [9.713, 4.2, 22.967], [9.967, 4.266, 20.835], [8.088, 5.621, 18.718], [1.791, 2.593, 17.316], [3.297, 2.279, 15.75], [8.347, 0.706, 24.442], [1.799, 9.451, 24.068], [8.377, 9.416, 20.382], [0.811, 9.746, 18.053], [6.891, 0.269, 20.26], [9.713, 0.703, 22.966], [5.905, 0.702, 24.496], [7.049, 5.953, 24.069], [6.796, 2.522, 20.425], [3.098, 7.702, 24.441], [0.266, 6.113, 20.115], [3.097, 0.704, 24.436], [5.646, 5.841, 19.216], [8.344, 4.204, 24.439], [4.463, 4.204, 22.967], [5.994, 3.263, 18.615], [8.348, 7.703, 24.442], [8.297, 9.454, 22.485], [9.583, 5.328, 16.795], [5.577, 2.453, 22.682], [3.048, 5.953, 22.484], [5.906, 7.705, 24.493], [0.107, 3.58, 16.287], [0.324, 9.452, 22.68], [4.228, 4.067, 20.772], [4.465, 0.702, 22.965], [7.051, 9.453, 24.071], [5.576, 5.955, 22.679], [5.442, 8.907, 12.467], [10.36, 6.287, 15.26], [7.141, 8.716, 15.76], [2.426, 6.878, 15.67], [7.171, 1.347, 17.191], [1.989, 4.316, 14.406], [8.379, 9.062, 18.408], [5.397, 6.79, 16.548], [5.721, 9.395, 18.141], [2.821, 9.611, 16.114], [5.239, 0.605, 15.781], [7.316, 9.914, 17.188], [6.437, 4.999, 17.711], [3.183, 5.06, 15.472], [0.573, 2.628, 14.148], [4.568, 9.272, 13.951], [2.638, 4.397, 17.115], [10.408, 1.842, 18.05], [8.997, 2.136, 16.681], [3.398, 9.436, 19.195], [9.239, 0.026, 16.528], [3.842, 8.249, 17.311], [6.916, 4.317, 21.081], [3.639, 5.971, 20.192], [9.706, 0.423, 20.796], [8.443, 2.461, 19.516]]}, "notes_on_the_results": {"known_limit": "Where our DFT code holds a lanthanide's 4f shell in the core, it uses pslibrary's PAW files with an added f projector. That projector was set by agreement with VASP, so a repeat in VASP isn't wholly independent. "}, "run_times": ["melt and quench of 2 cells with the learned potential PET-MAD, 64 runs (170 atoms): 2,602 to 6,623 s each on 4 vCPUs (AMD EPYC, Intel Xeon).", "r²SCAN relaxation in our DFT code, 128 runs (170 atoms): 112 to 731 s each on 16 vCPUs (AMD EPYC, Intel Xeon).", "HSE06 single point in our DFT code, 4 runs (170 atoms): 587 to 910 s each on 16 vCPUs (AMD EPYC, Intel Xeon)."]}